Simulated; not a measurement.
{"formula": "C9H5O5Re", "space_group": "P-1", "property": "effective masses", "method": {"name": "r²SCAN+rVV10 without spin–orbit coupling or phonons, as the bare bands' conductivity masses, averaged over each edge's carriers at 300 K", "program": "The DFT code and BoltzTraP2 26.3.1"}, "notes": ["A carrier's mass is the harmonic mean over directions.", "The distance to the next band is the least at one k-point, among the states within 0.1 eV of the edge.", "A density-of-states mass gives the effective density of states at 300 K, and can lie under the conductivity mass where a band isn't parabolic.", "Spin–orbit coupling on its heavy atoms can change the masses markedly.", "Coordinates of k are in the reciprocal axes of the conventional cell.", "The remaining notes are on the crystal's structure and ground state.", "In a crystal of molecules, the gap in r²SCAN+rVV10 was typically 35 to 45% narrower than by G₀W₀ in our tests."], "structure": {"cell": {"a": 6.764, "b": 7.819, "c": 9.328, "alpha": 80.36, "beta": 84.63, "gamma": 71.64}, "sites": [["Re", "2i", 0.1969, 0.4221, 0.2645], ["H", "2i", 0.0855, 0.0224, 0.8858], ["H", "2i", 0.0603, 0.1195, 0.4495], ["H", "2i", 0.3635, 0.213, 0.5536], ["H", "2i", 0.3505, 0.7635, 0.664], ["H", "2i", 0.4781, 0.8421, 0.9034], ["C", "2i", 0.0986, 0.4665, 0.7353], ["C", "2i", 0.1404, 0.0651, 0.1362], ["C", "2i", 0.1971, 0.1399, 0.3892], ["C", "2i", 0.2261, 0.5624, 0.0807], ["C", "2i", 0.2316, 0.6067, 0.3595], ["C", "2i", 0.2504, 0.1212, 0.2386], ["C", "2i", 0.3561, 0.1894, 0.4438], ["C", "2i", 0.4426, 0.1617, 0.2022], ["C", "2i", 0.491, 0.7978, 0.6718], ["O", "2i", 0.0157, 0.9924, 0.8055], ["O", "2i", 0.1969, 0.0696, 0.0063], ["O", "2i", 0.2526, 0.6415, 0.968], ["O", "2i", 0.278, 0.4045, 0.7342], ["O", "2i", 0.2633, 0.7103, 0.4225]], "relaxed_in": "r²SCAN+rVV10", "starting_structure": "a measured one from the Crystallography Open Database"}, "values": {"electron_mass_mₑ": 6.9, "electron_masses_by_direction_mₑ": {"at 4° from b": 4.6, "at 29° from [1−11]": 6.4, "at 5° from [10−1]": 17}, "electron_density_of_states_mass_mₑ": 6.1, "effective_density_of_conduction_states_at_300_K_per_cm3": 3.7e+20, "conduction_bottom_at": "zone-boundary point k = (0.5, 0.5, 0.5)", "distance_to_the_next_conduction_band_eV": 0.13, "hole_mass_mₑ": 28, "hole_masses_by_direction_mₑ": {"at 11° from a": 17, "at 6° from [01−1]": 38, "at 21° from [011]": 46}, "hole_density_of_states_mass_mₑ": 14, "effective_density_of_valence_states_at_300_K_per_cm3": 1.2e+21, "valence_top_at": "zone-boundary point k = (0, 0, 0.5)", "distance_to_the_next_valence_band_eV": 0.01}, "ground_state": {"method": "r²SCAN+rVV10", "program": "dft", "energy_above_hull_meV_per_atom": 240, "magnetic_order": "none"}, "notes_on_the_results": {"notes": ["The remaining notes are on the crystal's structure and ground state.", "Its volume ends 6% smaller than in the measured structure from which it began. The calculation leaves out thermal and zero-point expansion."], "on_the_method": {"known_error": "We have no test on crystals of molecules or on bands as narrow as its electrons' and holes', whose masses depend strongly on the functional, and whose real carriers often hop as small polarons."}}, "run_times": {"this_property": ["r²SCAN+rVV10 single point with band energies, 5 runs (40 atoms, 24 k-points): from 6 s (bands at 21 k-points) to 29 s (bands at 320 k-points) on 16 vCPUs (AMD EPYC), summing to 94 s.", "BoltzTraP2, band interpolation and Boltzmann transport (40 atoms, 8 bands, 339 irreducible k-points): 6 s on 4 vCPUs (Intel Xeon).", "Together these used 25 vCPU-minutes."]}}